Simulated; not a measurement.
{"formula": "NiPd6Zn", "space_group": "P4/mmm", "property": "magnetic moments under pressure", "method": {"name": "r²SCAN, from cells of slightly less and more volume with the shape and atoms relaxed, at 0 K", "program": "dft", "known_error": "In our tests of r²SCAN on three strongly magnetic metals, the net moment's fall with pressure was within 12% of the measured one in two of them, but three times too small in YFe₂, and in 29 crystals whose d ln m/d ln V was 1 or more, another meta-GGA found no magnetic order in half, and typically differed by a factor of two in the rest."}, "notes": ["The remaining notes are on the crystal's structure and ground state.", "r²SCAN can give a metal moments that are too large, or that the real one lacks, and can choose the wrong order."], "structure": {"cell": {"a": 3.859, "c": 7.665}, "sites": [["Ni", "1a", 0, 0, 0], ["Pd", "1c", 0.5, 0.5, 0], ["Pd", "1d", 0.5, 0.5, 0.5], ["Pd", "4i", 0, 0.5, 0.246], ["Zn", "1b", 0, 0, 0.5]], "relaxed_in": "r²SCAN", "starting_structure": "a calculated one from the Alexandria database"}, "values": {"log_moment_slope_with_log_volume": 1.94, "hydrostatic_bulk_modulus_GPa": 175}, "ground_state": {"method": "r²SCAN", "program": "dft", "energy_above_hull_meV_per_atom": 45, "magnetic_order": "ferromagnetic"}, "notes_on_the_results": {"notes": ["With 2% less and more volume (steps of 0.02 in ln V), and the shape and atoms relaxed, in the same magnetic order, the pressure changes by +3.69 and −3.32 GPa, which is a bulk modulus of 175 GPa. Each 1% of volume changes a by 0.33% and c by 0.34%.", "The integral of the spin density's size, which is 0.33 μB per atom, changes by −4.05% when squeezed and by +3.70% when stretched, so d ln m/d ln V is 1.94. The net moment changes by −0.092 and +0.083 μB per formula unit."]}, "run_times": {"this_property": ["r²SCAN relaxation in a fixed cell, 5 runs (8 atoms, 810 k-points, spin-polarised): from 59 s (1 step) to 96 s (2 steps) on 16 vCPUs (Intel Xeon), summing to 6.2 min."]}}